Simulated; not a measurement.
{"formula": "C5H8N2O4S", "space_group": "P2_1/c", "property": "electric field gradients and quadrupole couplings", "method": {"name": "r²SCAN+rVV10", "program": "dft", "known_error": "In our tests on 74 crystals, 83 quadrupole couplings of various elements lay typically 10% from the measured ones, and within 25% four times in five, though small ones can be far off."}, "notes": ["The gradients are for atoms at rest. Vzz is the tensor's principal value of largest size. A coupling is the size of eQVzz/h, for the isotope's tabulated quadrupole moment Q (Stone, IAEA, INDC(NDS)-0833, 2021). A site's number counts its element's sites in the structure's order.", "Our tests had no ²H, and no ¹⁴N in a molecule. Where water or a CH₃, NH₃ or NH₄ group turns, a measured coupling is an average, and can be far smaller.", "The remaining notes are on the crystal's structure and ground state.", "In a crystal of molecules, the gap in r²SCAN+rVV10 was typically 35 to 45% narrower than by G₀W₀ in our tests."], "caution": "Some of these results are doubtful; see the notes after them.", "structure": {"cell": {"a": 10.932, "b": 6.19, "c": 13.714, "beta": 127.42}, "sites": [["C", "4e", 0.0227, 0.24, 0.2683], ["C", "4e", 0.0415, 0.7454, 0.1675], ["C", "4e", 0.0624, 0.25, 0.4625], ["C", "4e", 0.1787, 0.2397, 0.3325], ["C", "4e", 0.2171, 0.2505, 0.5207], ["H", "4e", 0.0183, 0.2459, 0.015], ["H", "4e", 0.0526, 0.7363, 0.3312], ["H", "4e", 0.2351, 0.2346, 0.2895], ["H", "4e", 0.2349, 0.748, 0.6778], ["H", "4e", 0.2688, 0.7463, 0.3197], ["H", "4e", 0.3009, 0.244, 0.1195], ["H", "4e", 0.3899, 0.2454, 0.5002], ["H", "4e", 0.4941, 0.0084, 0.7711], ["O", "4e", 0.2769, 0.7441, 0.5624], ["O", "4e", 0.4304, 0.7396, 0.988], ["O", "4e", 0.4795, 0.0603, 0.3221], ["O", "4e", 0.4792, 0.047, 0.8354], ["N", "4e", 0.1927, 0.7469, 0.2265], ["N", "4e", 0.2736, 0.2454, 0.4565], ["S", "4e", 0.4298, 0.7411, 0.0935]], "relaxed_in": "r²SCAN+rVV10", "starting_structure": "a measured one from the Crystallography Open Database"}, "values": {"sites": {"C1": {"Vzz_1e21_V_per_m2": 1.68, "asymmetry": 0.44}, "C2": {"Vzz_1e21_V_per_m2": 3.62, "asymmetry": 0.58}, "C3": {"Vzz_1e21_V_per_m2": 1.49, "asymmetry": 0.46}, "C4": {"Vzz_1e21_V_per_m2": -3.15, "asymmetry": 0.69}, "C5": {"Vzz_1e21_V_per_m2": -3.3, "asymmetry": 0.75}, "H1": {"Vzz_1e21_V_per_m2": 2.89, "asymmetry": 0.09, "isotope": "2H", "quadrupole_coupling_size_MHz": 0.2, "highest_NQR_line_MHz": 0.154}, "H2": {"Vzz_1e21_V_per_m2": 2.78, "asymmetry": 0.09, "isotope": "2H", "quadrupole_coupling_size_MHz": 0.192, "highest_NQR_line_MHz": 0.149}, "H3": {"Vzz_1e21_V_per_m2": 2.82, "asymmetry": 0.1, "isotope": "2H", "quadrupole_coupling_size_MHz": 0.195, "highest_NQR_line_MHz": 0.151}, "H4": {"Vzz_1e21_V_per_m2": 3.21, "asymmetry": 0.18, "isotope": "2H", "quadrupole_coupling_size_MHz": 0.222, "highest_NQR_line_MHz": 0.177}, "H5": {"Vzz_1e21_V_per_m2": 3.19, "asymmetry": 0.18, "isotope": "2H", "quadrupole_coupling_size_MHz": 0.221, "highest_NQR_line_MHz": 0.175}, "H6": {"Vzz_1e21_V_per_m2": 2.82, "asymmetry": 0.09, "isotope": "2H", "quadrupole_coupling_size_MHz": 0.195, "highest_NQR_line_MHz": 0.15}, "H7": {"Vzz_1e21_V_per_m2": 2.91, "asymmetry": 0.17, "isotope": "2H", "quadrupole_coupling_size_MHz": 0.201, "highest_NQR_line_MHz": 0.159}, "H8": {"Vzz_1e21_V_per_m2": 2.24, "asymmetry": 0.19, "isotope": "2H", "quadrupole_coupling_size_MHz": 0.155, "highest_NQR_line_MHz": 0.123}, "O1": {"Vzz_1e21_V_per_m2": 12.8, "asymmetry": 0.14, "isotope": "17O", "quadrupole_coupling_size_MHz": 7.91, "highest_NQR_line_MHz": 2.36}, "O2": {"Vzz_1e21_V_per_m2": 12.9, "asymmetry": 0.14, "isotope": "17O", "quadrupole_coupling_size_MHz": 8.01, "highest_NQR_line_MHz": 2.39}, "O3": {"Vzz_1e21_V_per_m2": 13.3, "asymmetry": 0.09, "isotope": "17O", "quadrupole_coupling_size_MHz": 8.22, "highest_NQR_line_MHz": 2.46}, "O4": {"Vzz_1e21_V_per_m2": 14.4, "asymmetry": 0.83, "isotope": "17O", "quadrupole_coupling_size_MHz": 8.94, "highest_NQR_line_MHz": 2.43}, "N1": {"Vzz_1e21_V_per_m2": -6.11, "asymmetry": 0.43, "Vzz_axis": "along b", "isotope": "14N", "quadrupole_coupling_size_MHz": 3.02, "highest_NQR_line_MHz": 2.59}, "N2": {"Vzz_1e21_V_per_m2": -3.56, "asymmetry": 0.75, "Vzz_axis": "along b", "isotope": "14N", "quadrupole_coupling_size_MHz": 1.76, "highest_NQR_line_MHz": 1.65}, "S": {"Vzz_1e21_V_per_m2": 4.97, "asymmetry": 0.35, "isotope": "33S", "quadrupole_coupling_size_MHz": 8.34, "highest_NQR_line_MHz": 4.25}}}, "ground_state": {"method": "r²SCAN+rVV10", "program": "dft", "energy_above_hull_meV_per_atom": 152, "magnetic_order": "none"}, "notes_on_the_results": {"notes": ["By Löwdin's projections, N1's p orbital along the axis of Vzz holds 1.61 electrons, and the two across it 1.30 each on average; N2's p orbital along the axis of Vzz holds 1.45 electrons, and the two across it 1.26 each on average. These counts move charge from anions to cations, so they compare only between sites with like neighbours, and to about 0.03 electron. In our tests such counts followed large changes of a gradient, but not always those of about 10%.", "Where the asymmetry is near 1, Vzz's sign and axis say little.", "The remaining notes are on the crystal's structure and ground state.", "Its volume ends 5% smaller than in the measured structure from which it began. The calculation leaves out thermal and zero-point expansion."]}, "run_times": {"this_property": ["r²SCAN+rVV10 single point with electric field gradients (80 atoms, 54 k-points): 42 s on 16 vCPUs (Intel Xeon).", "r²SCAN+rVV10 single point (80 atoms, 54 k-points): 35 s on 16 vCPUs (Intel Xeon).", "Together these used 21 vCPU-minutes."]}}